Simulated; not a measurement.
{"formula": "Ta4C3", "space_group": "R3m", "property": "optical response and colour of a metal", "method": {"name": "r²SCAN", "program": "dft", "known_error": "In our tests on 21 metals, its reflectance near 633 nm missed the measured one by 4 percentage points in the median, but by 19 to 28 in copper, TiN and AuAl₂, and in an earlier test by 38 in VN."}, "notes": ["The spectrum is that of independent particles, without local fields or spin–orbit coupling. The free electrons' damping isn't calculated, but taken as 0.1 eV. The transitions between bands are smeared by 0.1 eV, and their lifetimes, which would smooth peaks and dips, are left out.", "A reflectance is a flat surface's at normal incidence, and the colour is that of its mirror reflection in daylight. They and ε are means over polarisations. The film is free-standing and has that mean ε, and the sunlight is AM1.5G. The sphere is far smaller than the wavelength, and a value for a range is a mean over photon energy.", "The lowest plasmon is taken as the first energy at which ε₁ rises through zero with an ε₂ under 2, or under 5 if that zero is sharp. The strongest peak of energy loss can lie far higher. Over 8 eV ε₁ often grazes zero, so the plasmon can be many eV wide, and another zero could have counted. Its energy hasn't been tested against measurement."], "caution": "The crystal's structure or ground state is in some doubt; see the notes after the results.", "values": {"unscreened_plasma_energy_of_free_electrons_eV": 2.09, "least_unscreened_plasma_energy_over_polarisations_eV": 1.83, "polarisation_of_plasmon_and_onset": "across c", "lowest_plasmon_eV": 23.54, "interband_onset_eV": null, "reflectance_percent": {"450 nm": 48, "550 nm": 53, "633 nm": 59, "650 nm": 59}, "permittivity_at_633_nm": {"ε1": 0.82, "ε2": 26}, "interband_ε2": {"0.5 eV": 53, "0.75 eV": 69, "1 eV": 37, "1.25 eV": 35, "1.5 eV": 30, "2 eV": 24, "3 eV": 14, "5 eV": 12}, "colour_CIELAB": {"L*": 78, "a*": 3, "b*": 6, "C*": 7}, "sunlight_absorbed_by_an_opaque_piece_percent": 44, "daylight_through_a_10_nm_film_percent": 23, "width_of_hyperbolic_range_eV": 0.0, "absorption_of_a_small_sphere_in_water_um2_per_um3": {"400 to 700 nm": 13, "700 to 1350 nm": 3.9}, "mean_interband_ε2_from_800_to_2500_nm": 46}, "structure": {"cell": {"a": 3.119, "c": 30.643}, "sites": [["Ta", "3a", 0, 0, 0], ["Ta", "3a", 0, 0, 0.1637], ["Ta", "3a", 0, 0, 0.4147], ["Ta", "3a", 0, 0, 0.5847], ["C", "3a", 0, 0, 0.2926], ["C", "3a", 0, 0, 0.786], ["C", "3a", 0, 0, 0.875]], "relaxed_in": "r²SCAN", "starting_structure": "a calculated one from the Materials Project"}, "ground_state": {"method": "r²SCAN", "program": "dft", "energy_above_hull_meV_per_atom": 59, "magnetic_order": "none"}, "notes_on_the_results": {"notes": ["The free electrons' plasma energy is 2.09 eV (2.2 across c and 1.8 along c). The plasmon is given for light polarised across c, where the crystal conducts best. That polarisation's ε₁ first rises through zero at 0.22 eV, but with an ε₂ of 92 that is too damped to count as a plasmon. The lowest zero that is sharp, or has little loss, is the plasmon at 23.54 eV.", "Up to 8 eV, the mean ε₂ of the transitions between bands has a local peak of 71 at 0.7 eV. For light polarised across c, the ε₂ of the transitions between bands is already over 1 at 0.3 eV, the lowest energy that is looked at, so no onset is given. A clear window, in which it stays under 1 just above the plasmon, is looked for only where the plasmon lies under 5 eV.", "At 633 nm, by axis, ε is 5.8 + 28i across c and −9.0 + 21i along c. Depending on the polarisation, it reflects 56% across c and 64% along c, a contrast of 8 points.", "The absorption of a small sphere of it in water has no strong, clear peak between 0.5 and 5 eV, but rises to 38 μm² per μm³ by 5 eV. The sphere's plasmon needs ε₁ near −3.5 and a small ε₂.", "From 1.37 eV to 2.44 eV, ε₁ is negative for one polarisation and positive for another, and that is the widest of several such stretches. But to count as hyperbolic it has to be larger in size than ε₂ in both, and no such range is 0.05 eV wide. Within that stretch it comes nearest at 1.85 eV, where ε is 9.4 + 28i across c and −9.4 + 28i along c.", "The remaining notes are on the crystal's structure and ground state.", "The crystal lies 59 meV per atom above another structure of this formula, one from our own calculations in space group R-3m."]}, "run_times": {"this_property": ["r²SCAN single point with independent-particle optics (7 atoms, 784 k-points, 49 empty bands): 33 min on 4 vCPUs (AMD EPYC)."]}}